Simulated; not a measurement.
{"formula": "MgAu3Al", "space_group": "Pmmm", "property": "Bader charges", "method": {"name": "r²SCAN, with Bader's analysis of the density", "program": "our DFT code", "known_error": "In our tests on over 100 crystals, our DFT code's and VASP's mean charges of an element differed by 0.01 e in the median, and by about 0.3 e at most, in perchlorates, where our DFT code's match a calculation with all the electrons."}, "notes": ["Sites are numbered by element in the order of the structure's list, and are given only where an element's atoms differ by 0.05 e or more.", "A Bader charge is not an oxidation state: in a salt it's usually smaller, and in an alloy it also counts how the atoms share the space.", "Our own script averages the atoms' charges, and gives any maximum of the density on a bond between two like atoms of a non-metal or metalloid to those atoms.", "Electrons between the atoms, as in an electride, count as an atom's unless the density has a maximum there.", "The values leave out spin–orbit coupling."], "values": {"mean_charges_e": {"Mg": 1.62, "Au": -1.23, "Al": 2.06}, "charges_of_unlike_sites_e": {"Au1": -1.14, "Au2": -1.27}, "mean_basin_volumes_Å3": {"Mg": 6.5, "Au": 26.1, "Al": 5.6}}, "structure": {"cell": {"a": 3.148, "b": 4.16, "c": 6.909}, "sites": [["Mg", "1a", 0, 0, 0], ["Au", "1d", 0.5, 0, 0.5], ["Au", "2t", 0.5, 0.5, 0.1957], ["Al", "1g", 0, 0.5, 0.5]], "relaxed_in": "r²SCAN", "starting_structure": "a calculated one from the Alexandria database"}, "ground_state": {"method": "r²SCAN", "program": "our DFT code", "energy_above_hull_meV_per_atom": 57, "magnetic_order": "none"}, "run_times": {"this_property": ["Our DFT code, r²SCAN single point with Bader charges (5 atoms, 936 k-points): 15 s on 4 vCPUs (AMD EPYC)."]}}